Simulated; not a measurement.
{"formula": "CaH4I2O10·4H2O", "space_group": "C2/c", "property": "electric field gradients and quadrupole couplings", "method": {"name": "r²SCAN+rVV10", "program": "dft", "known_error": "In our tests on 74 crystals, 83 quadrupole couplings of various elements lay typically 10% from the measured ones, and within 25% four times in five, though small ones can be far off."}, "notes": ["The gradients are for atoms at rest. Vzz is the tensor's principal value of largest size. A coupling is the size of eQVzz/h, for the isotope's tabulated quadrupole moment Q (Stone, IAEA, INDC(NDS)-0833, 2021). A site's number counts its element's sites in the structure's order.", "Spin–orbit coupling is left out, which can move the gradients at and beside I. In our tests it moved some heavy elements' by next to nothing, and Bi's in Bi₂Se₃ by over half.", "Our tests had no ²H. Where water or a CH₃, NH₃ or NH₄ group turns, a measured coupling is an average, and can be far smaller.", "The remaining notes are on the crystal's structure and ground state.", "The gap in r²SCAN+rVV10 is typically 20 to 30% too narrow, by our tests."], "caution": "Some of these results are doubtful; see the notes after them.", "structure": {"cell": {"a": 19.822, "b": 5.484, "c": 11.259, "beta": 120.02}, "sites": [["Ca", "4e", 0, 0.0749, 0.25], ["H", "8f", 0.0325, 0.4163, 0.6547], ["H", "8f", 0.0372, 0.2552, 0.0379], ["H", "8f", 0.0803, 0.2004, 0.6485], ["H", "8f", 0.1194, 0.2665, 0.1721], ["H", "8f", 0.1686, 0.1803, 0.9827], ["H", "8f", 0.2415, 0.0944, 0.8096], ["I", "8f", 0.1784, 0.2636, 0.5218], ["O", "8f", 0.0291, 0.2404, 0.6383], ["O", "8f", 0.064, 0.2687, 0.1386], ["O", "8f", 0.0833, 0.3807, 0.4087], ["O", "8f", 0.1423, 0.0398, 0.9215], ["O", "8f", 0.17, 0.1481, 0.6641], ["O", "8f", 0.2134, 0.3502, 0.3878], ["O", "8f", 0.2096, 0.4158, 0.0972]], "relaxed_in": "r²SCAN+rVV10", "starting_structure": "a measured one from the Crystallography Open Database"}, "values": {"sites": {"Ca": {"Vzz_1e21_V_per_m2": 2.31, "asymmetry": 0.23, "isotope": "43Ca", "quadrupole_coupling_size_MHz": 2.28, "highest_NQR_line_MHz": 0.485}, "H1": {"Vzz_1e21_V_per_m2": 3.59, "asymmetry": 0.09, "isotope": "2H", "quadrupole_coupling_size_MHz": 0.248, "highest_NQR_line_MHz": 0.192}, "H2": {"Vzz_1e21_V_per_m2": 3.21, "asymmetry": 0.12, "isotope": "2H", "quadrupole_coupling_size_MHz": 0.222, "highest_NQR_line_MHz": 0.173}, "H3": {"Vzz_1e21_V_per_m2": 3.18, "asymmetry": 0.11, "isotope": "2H", "quadrupole_coupling_size_MHz": 0.22, "highest_NQR_line_MHz": 0.171}, "H4": {"Vzz_1e21_V_per_m2": 4.14, "asymmetry": 0.1, "isotope": "2H", "quadrupole_coupling_size_MHz": 0.286, "highest_NQR_line_MHz": 0.221}, "H5": {"Vzz_1e21_V_per_m2": 3.13, "asymmetry": 0.15, "isotope": "2H", "quadrupole_coupling_size_MHz": 0.216, "highest_NQR_line_MHz": 0.17}, "H6": {"Vzz_1e21_V_per_m2": 2.45, "asymmetry": 0.15, "isotope": "2H", "quadrupole_coupling_size_MHz": 0.169, "highest_NQR_line_MHz": 0.133}, "I": {"Vzz_1e21_V_per_m2": -14.0, "asymmetry": 0.81, "Vzz_axis": "at 27° to its shortest bond (to O)", "isotope": "127I", "quadrupole_coupling_size_MHz": 232, "highest_NQR_line_MHz": 63.5}, "O1": {"Vzz_1e21_V_per_m2": -12.1, "asymmetry": 0.81, "isotope": "17O", "quadrupole_coupling_size_MHz": 7.51, "highest_NQR_line_MHz": 2.05}, "O2": {"Vzz_1e21_V_per_m2": -13.6, "asymmetry": 0.84, "isotope": "17O", "quadrupole_coupling_size_MHz": 8.42, "highest_NQR_line_MHz": 2.29}, "O3": {"Vzz_1e21_V_per_m2": 17.7, "asymmetry": 0.08, "isotope": "17O", "quadrupole_coupling_size_MHz": 10.9, "highest_NQR_line_MHz": 3.28}, "O4": {"Vzz_1e21_V_per_m2": -14.0, "asymmetry": 0.79, "isotope": "17O", "quadrupole_coupling_size_MHz": 8.64, "highest_NQR_line_MHz": 2.36}, "O5": {"Vzz_1e21_V_per_m2": 16.6, "asymmetry": 0.23, "isotope": "17O", "quadrupole_coupling_size_MHz": 10.3, "highest_NQR_line_MHz": 3.06}, "O6": {"Vzz_1e21_V_per_m2": -13.6, "asymmetry": 0.98, "isotope": "17O", "quadrupole_coupling_size_MHz": 8.43, "highest_NQR_line_MHz": 2.24}, "O7": {"Vzz_1e21_V_per_m2": -13.7, "asymmetry": 0.94, "isotope": "17O", "quadrupole_coupling_size_MHz": 8.48, "highest_NQR_line_MHz": 2.27}}}, "ground_state": {"method": "r²SCAN+rVV10", "program": "dft", "energy_above_hull_meV_per_atom": 39, "magnetic_order": "none"}, "notes_on_the_results": {"notes": ["By Löwdin's projections, I's p orbital along the axis of Vzz holds 0.81 electrons, and the two across it 0.84 each on average. These counts move charge from anions to cations, so they compare only between sites with like neighbours, and to about 0.03 electron. In our tests an imbalance of under 0.2 electron followed the gradient poorly.", "Where the asymmetry is near 1, Vzz's sign and axis say little."]}, "run_times": {"this_property": ["r²SCAN+rVV10 single point with electric field gradients (58 atoms, 96 k-points): 25 s on 16 vCPUs (AMD EPYC).", "r²SCAN+rVV10 single point (58 atoms, 96 k-points): 44 s on 16 vCPUs (AMD EPYC).", "Together these used 18 vCPU-minutes."]}}